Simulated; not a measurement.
{"formula": "BaAg2GeSe4", "space_group": "I222", "property": "spin–orbit splittings at the band edges", "method": {"name": "r²SCAN with spin–orbit coupling", "program": "dft", "known_error": "In our tests on 11 semiconductors with no atom heavier than tellurium, r²SCAN's split-off energies were typically 5% under the measured ones (in Carrier and Wei, arXiv:cond-mat/0403409), while its gaps are usually too narrow, and its spin splittings have had only one test against measurement (Sakano et al., arXiv:1205.3005)."}, "notes": ["The bands, and so the gap, were made self-consistent with spin–orbit coupling, with no atom moved.", "Coordinates of k are in the reciprocal axes of the conventional cell.", "The remaining notes are on the crystal's structure and ground state.", "r²SCAN+rVV10 puts Cu's and Ag's filled d levels too high, so such a compound's gap is typically 0.6 to 1.1 eV too narrow, and can close."], "caution": "Some of these results are doubtful; see the notes after them.", "structure": {"cell": {"a": 7.049, "b": 7.289, "c": 8.21}, "sites": [["Ag", "4i", 0, 0, 0.3148], ["Ba", "2b", 0.5, 0, 0], ["Ge", "2d", 0, 0.5, 0], ["Se", "8k", 0.1928, 0.3083, 0.8376]], "relaxed_in": "r²SCAN+rVV10", "starting_structure": "a measured one from the Crystallography Open Database"}, "values": {"r²SCAN_gap_without_the_coupling_eV": 0.42, "r²SCAN_gap_with_the_coupling_eV": 0.42, "valence_top_at": "near k = (0, 0, 0.99)", "conduction_bottom_at": "near k = (0, 0, 0.99)", "valence_spin_splitting_meV": 1, "valence_spin_splitting_coefficient_α_eV_Å": 0.06, "conduction_spin_splitting_meV": 1, "conduction_spin_splitting_coefficient_α_eV_Å": 0.06}, "measured": ["Measured: band gap 1.57 eV (298 K, diffuse reflectance).", "Measured: band gap 1.57 eV (orthorhombic)."], "ground_state": {"method": "r²SCAN+rVV10", "program": "dft", "energy_above_hull_meV_per_atom": 0, "magnetic_order": "none"}, "notes_on_the_results": {"notes": ["r²SCAN's gap with the coupling, 0.42 eV, is well under HSE06's with spin–orbit coupling, 0.92, which can make the spin splittings many times too large.", "Without the coupling, neither edge is a threefold level that lies clear of the other bands, so no split-off energy is given.", "Spins at the valence edge: the band's two branches lie within 1 meV of each other. Near the zone-boundary point k = (0, 0, 1) they part by 2αk, with a linear coefficient α of 0.06 eV Å along [0 0 1] and next to nothing across it. The spins keep mostly to one axis, along [0 0 1]. Their component along it makes up 99% of their squared length, with each direction of k weighted by its splitting squared.", "Spins at the conduction edge: the band's two branches lie within 1 meV of each other. Near the zone-boundary point k = (0, 0, 1) they part by 2αk, with a linear coefficient α of 0.06 eV Å in every direction. The spins point towards the point or away from it, in a radial pattern, one way where k lies along [1 0 0] and the other way where it lies across that. Their component along any one axis makes up at most 41% of their squared length, with each direction of k weighted by its splitting squared."]}, "run_times": {"this_property": ["r²SCAN single point, 2 runs (8 atoms): 7 s (4×4×4 k-mesh) and 18 s (192 k-points) on 4 vCPUs (AMD EPYC).", "r²SCAN single point with band energies, 2 runs (8 atoms, 108 k-points): 10 s (bands at 4 k-points) and 23 s (bands at 95 k-points) on 4 vCPUs (AMD EPYC).", "r²SCAN+SOC single point with band energies (8 atoms, 4×4×4 k-mesh, with a search for the band edges): 68 s on 16 vCPUs (AMD EPYC).", "Together these used 22 vCPU-minutes."]}}